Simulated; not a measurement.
{"material": "amorphous SiO₂/largely crystalline HfO₂ with an oxide layer of 75% Ac and 25% Ga", "family": "dipole layers between amorphous silica and largely crystalline hafnia", "design": {"dopant": "Ac", "codopant": "Ga", "share": 25}, "added_cations_1e14_per_cm2": {"Ac": 5.44, "Ga": 1.81}, "method": "Learned potentials made this structure. NEP89 quenched the two films, and PET-MAD relaxed them, and then, with every mass set to 25 u, melted the middle of the stack at 5000 K, held it at 3200 K for 4.5 ps, cooled it to 1400 K in 9 ps and then to 100 K, and relaxed it. r²SCAN at 500 eV (PAW, Γ point, dipole correction) then relaxed it for up to 12 steps, towards 0.12 eV/Å. Atoms tagged 0 stayed where the potentials put them, and those tagged 2 moved as one body. The undoped stacks' and crystalline oxides' values were calculated beforehand in the DFT code, with the same PAW files. A threshold shift is the vacuum step of a blank, which is the same stack with a layer of HfO₂, less this stack's.", "check_against_measurements": "This method missed its check: for six elements, differences between mean shifts were 0.32 V off, where 0.25 was allowed and predicting no change gives 0.44. That supports a large change's direction, and not its size. The other quantities are unchecked. No measured shift was compared for Ac. No measured shift was compared for Ga.", "limits": "There is no silicon channel, gate metal or fixed charge, and the layer was put at the interface by hand. The potentials have no explicit long-range electrostatics. PET-MAD's energies favour large dipoles more than r²SCAN's do, so it probably exaggerates differences between layers. The slab's free faces can set its gap. The melt's height is fixed by an assumed volume for each oxide, which the added thickness mostly repeats.", "note": "This is one small glass. Its step scatters from glass to glass by 0.6 to 1.2 V, depending on the layer, so only the mean of many is a prediction. A state's shares are as the DFT code divides it among the atoms, and another division would give other shares.", "zero_of_the_shifts": "The blank only adds HfO₂ to HfO₂, which should shift nothing, yet its vacuum step lies 0.26 ± 0.05 V from that of the stack with no layer, for an unknown cause. So the zero of these shifts is unsure by about that much, and those from the blank were mostly more negative than the measured ones.", "threshold_shift_of_all_cells_V": {"mean": -0.491, "standard_error": 0.072, "cells": 126, "mean_from_the_stack_with_no_layer": -0.238}, "r2SCAN": {"vacuum_step_hafnia_less_silica_eV": -1.542, "slab_gap_eV": 3.601, "highest_filled_state_shares": {"O": 0.93, "Si": 0.03, "Hf": 0.0, "Ac": 0.03, "Ga": 0.0}, "lowest_empty_state_shares": {"O": 0.41, "Si": 0.0, "Hf": 0.59, "Ac": 0.0, "Ga": 0.0}, "threshold_shift_V": 0.768, "largest_force_left_eV_per_angstrom": 0.066, "dopants": {"Ac": {"effective_coordination_number": 5.29, "oxygen_bond_angstrom": 2.513, "share_of_its_oxygens_on_Si": 0.44, "share_of_its_oxygens_on_Hf": 0.48}, "Ga": {"effective_coordination_number": 4.39, "oxygen_bond_angstrom": 1.88, "share_of_its_oxygens_on_Si": 0.11, "share_of_its_oxygens_on_Hf": 0.56}}, "Si_O_Si_bridges": 42, "oxygens_on_one_Si": 12, "O_O_bonds": 0}, "structure_from_the_learned_potentials": {"cell_angstrom": [10.5, 10.5, 29.0], "elements": "O O O O O O Si O O O O Si O Si O O O O O O Si Si O O O Si O O Si Si O O Si O O O Si Si O O O Si O Si O Si O O O O O Si Si Si O O Si Si O Si O Si O Si O O O Si O O O Si O O O Hf O O O Hf Hf Hf O O O Hf Hf O O O O O O O O O O O Hf O O Hf O Hf O Hf O O Hf Hf O O Hf O O Hf Hf Hf O O O O O Hf Hf Hf O O O O O O Hf O O O Hf Hf O O Hf Hf O O Ac O O O O O O O O Ga Ga Ac O Ac O O O Ac Ac Ac", "tags": "10001101011011010100010001101011110100110100101110011000110110110010001012112222121121221212222111111221211221212112211222212111121221121112221211111111111111111111", "positions_angstrom": [[0.218, 4.784, 12.687], [0.661, 9.747, 8.019], [6.392, 0.08, 5.754], [7.056, 6.276, 7.644], [0.673, 1.195, 12.773], [6.545, 4.637, 9.592], [3.548, 4.322, 8.266], [3.048, 0.665, 11.779], [1.014, 5.761, 5.396], [1.204, 9.289, 10.401], [6.432, 7.147, 12.916], [2.032, 4.522, 5.695], [7.41, 0.573, 15.632], [7.37, 9.292, 9.626], [0.21, 8.219, 5.901], [8.574, 2.16, 9.36], [8.786, 9.761, 6.744], [3.566, 5.436, 9.414], [6.623, 9.384, 8.168], [3.448, 2.837, 8.913], [7.683, 5.137, 8.575], [5.594, 8.028, 11.798], [4.848, 4.446, 7.296], [6.923, 8.059, 5.819], [3.56, 4.6, 5.043], [10.36, 5.936, 9.33], [4.847, 4.561, 11.582], [0.083, 6.417, 7.807], [1.518, 10.398, 9.26], [8.781, 2.547, 7.768], [8.993, 8.984, 9.654], [2.449, 5.579, 11.806], [3.891, 10.464, 13.014], [4.944, 9.368, 12.348], [0.452, 0.403, 5.641], [2.004, 3.11, 11.638], [10.4, 6.648, 6.197], [6.131, 1.59, 6.321], [0.685, 4.674, 9.935], [9.82, 8.711, 12.189], [1.228, 3.154, 5.246], [1.238, 4.515, 11.477], [7.602, 1.926, 6.881], [0.953, 1.858, 6.207], [0.132, 7.051, 10.467], [5.069, 4.354, 5.69], [8.777, 5.731, 9.616], [6.7, 8.185, 10.608], [6.392, 2.513, 10.982], [2.431, 1.623, 6.816], [10.278, 2.245, 7.261], [1.674, 1.516, 11.582], [7.751, 1.607, 10.693], [3.51, 1.493, 8.009], [5.62, 2.829, 5.37], [5.017, 1.381, 7.475], [10.25, 8.624, 10.651], [6.346, 4.125, 11.125], [8.871, 6.285, 5.711], [3.838, 5.672, 10.982], [1.079, 1.257, 10.05], [7.275, 6.494, 6.052], [7.355, 4.539, 12.301], [2.663, 1.374, 16.479], [2.263, 4.556, 7.307], [8.531, 4.134, 7.636], [7.085, 0.207, 10.276], [10.399, 9.663, 6.573], [6.222, 5.468, 5.297], [3.064, 0.186, 8.818], [2.787, 9.681, 13.966], [7.186, 9.444, 6.633], [3.169, 4.983, 17.31], [4.03, 10.338, 23.945], [3.672, 0.049, 16.66], [9.369, 7.054, 19.597], [9.267, 2.692, 21.943], [7.526, 7.898, 23.899], [7.532, 10.341, 23.947], [5.778, 3.94, 23.527], [5.672, 2.919, 19.798], [7.529, 1.281, 22.422], [4.51, 5.322, 14.978], [7.623, 2.261, 20.098], [4.028, 2.646, 23.894], [0.214, 10.214, 17.942], [4.033, 6.526, 22.421], [9.28, 0.162, 22.133], [1.106, 3.97, 19.433], [4.027, 5.089, 23.953], [9.163, 2.846, 17.859], [2.273, 2.686, 21.942], [0.533, 5.085, 23.957], [9.274, 7.94, 21.942], [5.782, 0.163, 22.13], [0.39, 8.839, 16.548], [2.099, 10.261, 18.921], [7.431, 7.076, 20.193], [2.273, 2.379, 19.797], [5.22, 6.802, 17.915], [9.057, 5.011, 19.216], [5.782, 9.191, 23.519], [5.775, 2.689, 21.939], [2.53, 5.442, 19.186], [7.528, 5.09, 23.957], [9.505, 3.126, 19.825], [6.339, 4.247, 18.431], [0.523, 2.643, 23.898], [9.276, 3.94, 23.532], [5.513, 7.753, 19.699], [5.781, 5.41, 22.137], [4.135, 1.413, 20.291], [7.529, 6.529, 22.427], [3.892, 6.579, 20.318], [8.774, 0.077, 17.875], [2.283, 9.188, 23.52], [0.533, 6.523, 22.424], [7.572, 1.631, 17.308], [3.793, 3.914, 19.807], [2.289, 7.935, 21.935], [7.522, 2.647, 23.9], [4.036, 7.896, 23.893], [9.281, 5.413, 22.145], [2.033, 8.437, 19.907], [4.029, 1.277, 22.42], [5.179, 5.092, 17.019], [0.776, 6.55, 20.298], [5.398, 8.136, 15.274], [0.406, 1.576, 20.188], [0.538, 7.894, 23.891], [5.76, 1.568, 18.256], [2.281, 5.408, 22.134], [9.28, 9.192, 23.525], [4.012, 9.132, 20.03], [2.311, 7.336, 18.312], [0.531, 10.335, 23.95], [8.473, 4.775, 17.14], [4.288, 0.118, 18.641], [10.076, 5.117, 16.045], [2.278, 0.16, 22.131], [0.528, 1.275, 22.424], [2.279, 3.939, 23.527], [10.496, 8.813, 19.419], [5.782, 7.938, 21.935], [8.911, 6.4, 12.74], [6.966, 5.875, 15.975], [1.106, 0.86, 16.423], [7.347, 3.283, 16.102], [9.018, 7.012, 17.604], [2.959, 2.012, 17.964], [9.097, 7.733, 14.749], [1.467, 6.846, 15.081], [5.877, 9.32, 18.394], [5.829, 6.522, 14.549], [10.316, 7.053, 15.997], [2.017, 4.532, 14.785], [4.848, 1.04, 13.702], [6.823, 2.158, 13.826], [2.934, 2.456, 15.359], [4.395, 7.146, 11.197], [8.414, 1.5, 12.136], [7.367, 8.684, 16.463], [0.339, 9.906, 14.082], [3.184, 8.185, 16.08]]}, "structure_after_r2SCAN": {"cell_angstrom": [10.5, 10.5, 29.0], "elements": "O O O O O O Si O O O O Si O Si O O O O O O Si Si O O O Si O O Si Si O O Si O O O Si Si O O O Si O Si O Si O O O O O Si Si Si O O Si Si O Si O Si O Si O O O Si O O O Si O O O Hf O O O Hf Hf Hf O O O Hf Hf O O O O O O O O O O O Hf O O Hf O Hf O Hf O O Hf Hf O O Hf O O Hf Hf Hf O O O O O Hf Hf Hf O O O O O O Hf O O O Hf Hf O O Hf Hf O O Ac O O O O O O O O Ga Ga Ac O Ac O O O Ac Ac Ac", "tags": "10001101011011010100010001101011110100110100101110011000110110110010001012112222121121221212222111111221211221212112211222212111121221121112221211111111111111111111", "positions_angstrom": [[0.183, 4.858, 12.636], [0.661, 9.747, 8.019], [6.392, 0.08, 5.754], [7.056, 6.276, 7.644], [0.655, 1.409, 12.59], [6.505, 4.642, 9.535], [3.548, 4.322, 8.266], [3.046, 0.802, 11.602], [1.014, 5.761, 5.396], [1.127, 9.415, 10.44], [6.287, 7.239, 12.85], [2.032, 4.522, 5.695], [7.293, 0.94, 15.6], [7.367, 9.332, 9.616], [0.21, 8.219, 5.901], [8.573, 2.18, 9.363], [8.786, 9.761, 6.744], [3.525, 5.453, 9.386], [6.623, 9.384, 8.168], [3.448, 2.837, 8.913], [7.683, 5.137, 8.575], [5.51, 8.123, 11.699], [4.848, 4.446, 7.296], [6.923, 8.059, 5.819], [3.56, 4.6, 5.043], [10.331, 5.982, 9.331], [4.819, 4.631, 11.537], [0.083, 6.417, 7.807], [1.503, 10.445, 9.246], [8.781, 2.547, 7.768], [8.977, 9.023, 9.57], [2.414, 5.7, 11.789], [3.793, 10.579, 12.875], [4.826, 9.459, 12.207], [0.452, 0.403, 5.641], [2.066, 3.249, 11.489], [10.4, 6.648, 6.197], [6.131, 1.59, 6.321], [0.662, 4.727, 9.906], [9.669, 8.747, 12.109], [1.228, 3.154, 5.246], [1.224, 4.607, 11.44], [7.602, 1.926, 6.881], [0.953, 1.858, 6.207], [0.148, 7.126, 10.41], [5.069, 4.354, 5.69], [8.752, 5.763, 9.618], [6.691, 8.232, 10.586], [6.377, 2.56, 10.964], [2.431, 1.623, 6.816], [10.278, 2.245, 7.261], [1.69, 1.674, 11.428], [7.738, 1.638, 10.697], [3.51, 1.493, 8.009], [5.62, 2.829, 5.37], [5.017, 1.381, 7.475], [10.199, 8.671, 10.608], [6.31, 4.178, 11.072], [8.871, 6.285, 5.711], [3.797, 5.738, 10.945], [1.077, 1.369, 9.906], [7.275, 6.494, 6.052], [7.325, 4.616, 12.229], [2.454, 1.824, 16.344], [2.263, 4.556, 7.307], [8.531, 4.134, 7.636], [7.07, 0.252, 10.246], [10.399, 9.663, 6.573], [6.222, 5.468, 5.297], [3.064, 0.186, 8.818], [2.621, 9.863, 13.787], [7.186, 9.444, 6.633], [2.853, 5.486, 17.244], [3.806, 10.859, 23.812], [3.401, 0.462, 16.557], [9.148, 7.51, 19.456], [9.042, 3.213, 21.811], [7.302, 8.419, 23.767], [7.308, 10.862, 23.815], [5.553, 4.46, 23.395], [5.451, 3.399, 19.644], [7.305, 1.802, 22.29], [4.146, 5.968, 15.001], [7.392, 2.741, 19.997], [3.804, 3.166, 23.762], [-0.005, 10.695, 17.799], [3.808, 7.047, 22.289], [9.055, 0.683, 22.001], [0.882, 4.447, 19.287], [3.803, 5.61, 23.82], [8.966, 3.294, 17.755], [2.048, 3.206, 21.81], [0.308, 5.606, 23.825], [9.05, 8.46, 21.809], [5.557, 0.684, 21.998], [0.086, 9.327, 16.415], [1.844, 10.827, 18.868], [7.212, 7.561, 20.074], [2.052, 2.845, 19.636], [4.964, 7.311, 17.827], [8.825, 5.476, 19.096], [5.558, 9.712, 23.387], [5.551, 3.21, 21.807], [2.283, 5.947, 19.116], [7.303, 5.611, 23.824], [9.292, 3.614, 19.689], [6.128, 4.689, 18.254], [0.298, 3.164, 23.765], [9.052, 4.461, 23.399], [5.293, 8.283, 19.578], [5.557, 5.931, 22.005], [3.914, 1.913, 20.168], [7.305, 7.05, 22.295], [3.681, 7.086, 20.213], [8.571, 0.551, 17.872], [2.059, 9.709, 23.388], [0.309, 7.044, 22.292], [7.388, 2.054, 17.224], [3.578, 4.416, 19.675], [2.064, 8.456, 21.803], [7.298, 3.168, 23.768], [3.812, 8.417, 23.76], [9.057, 5.934, 22.012], [1.794, 8.97, 19.779], [3.805, 1.798, 22.287], [4.86, 5.601, 16.963], [0.55, 7.03, 20.186], [5.252, 8.62, 15.129], [0.192, 2.09, 20.11], [0.314, 8.415, 23.759], [5.54, 2.038, 18.129], [2.057, 5.928, 22.002], [9.056, 9.713, 23.392], [3.771, 9.638, 19.904], [2.082, 7.853, 18.218], [0.306, 10.856, 23.818], [8.199, 5.166, 16.975], [4.065, 0.606, 18.503], [9.691, 5.55, 15.736], [2.053, 0.68, 21.999], [0.304, 1.796, 22.292], [2.054, 4.46, 23.395], [10.272, 9.276, 19.277], [5.558, 8.459, 21.803], [8.81, 6.491, 12.846], [6.672, 6.237, 15.919], [0.88, 1.378, 16.329], [7.236, 3.637, 15.94], [8.852, 7.428, 17.482], [2.792, 2.491, 17.824], [8.766, 8.158, 14.678], [1.105, 7.319, 14.906], [5.685, 9.835, 18.329], [5.609, 6.966, 14.506], [10.03, 7.514, 15.889], [1.737, 4.95, 14.75], [4.733, 1.119, 13.63], [6.657, 2.353, 13.729], [2.795, 2.887, 15.228], [4.35, 7.222, 11.054], [8.369, 1.507, 12.153], [7.18, 9.128, 16.385], [0.067, 10.175, 13.889], [2.972, 8.555, 15.882]]}, "run_times": ["melt and quench of 2 cells with the learned potential PET-MAD, 64 runs (164 atoms): 3,773 to 7,438 s each on 4 vCPUs (AMD EPYC).", "r²SCAN relaxation, 128 runs (164 atoms): 340 to 8,489 s each on 16 vCPUs (AMD EPYC, Intel Xeon).", "HSE06 single point, 4 runs (164 atoms): 819 to 1,460 s each on 16 vCPUs (AMD EPYC)."]}